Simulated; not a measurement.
{"formula": "Cs2RbPuO5", "space_group": "Immm", "property": "refractive index and optical absorption", "method": {"name": "r²SCAN by independent particles, moved to HSE06's gap, without excitons, local fields, phonons or spin–orbit coupling", "program": "dft", "known_error": "We have no test on magnets, and in our tests on 54 other crystals with direct gaps over 1.2 eV, it missed the refractive index measured below the gap by 3% on average."}, "notes": ["In a magnet one shift for all transitions is crude, and those within an ion's own shell, which colour many such crystals, are missing. With Pu, spin–orbit coupling could lower the edge by anything from almost nothing to about 1.2 eV, and no value from this spectrum is corrected for that. If p, d or f levels of Pu form a band edge, spin–orbit coupling mixes them, which can brighten a weak or forbidden transition, though not one that parity forbids, and can shrink the spread between polarisations. r²SCAN misplaces the f levels of Pu, so the transitions from or to them are unreliable.", "Spin–orbit coupling, which is left out, splits a partly filled f shell, and may change the gap and this spectrum markedly.", "The onsets share the error of HSE06's gap. We have no test on such magnets, and in our tests on four magnetic dioxides of actinides HSE06 missed the measured gap by 0.3 eV on average.", "The remaining notes are on the crystal's structure and ground state.", "A partly filled 5f shell has several states in r²SCAN, and a calculation can end in one that is up to 0.1 eV per atom above the lowest, with another gap and another ranking of the magnetic orders.", "r²SCAN puts the filled 5f levels of plutonium too high and the empty ones too low, so the real gap may be much wider than r²SCAN's, as it was by 1.5 to 2 eV in our tests of three dioxides.", "With spin–orbit coupling a gap in r²SCAN is usually too narrow, so it needn't be nearer the real one than the gap without.", "r²SCAN can choose the wrong magnetic order, or give one to a crystal that really has none."], "caution": "The crystal's structure or ground state is in some doubt; see the notes after the results.", "structure": {"cell": {"a": 4.345, "b": 6.462, "c": 13.654}, "sites": [["Cs", "4i", 0, 0, 0.2751], ["Rb", "2b", 0, 0.5, 0.5], ["Pu", "2d", 0.5, 0, 0.5], ["O", "2c", 0.5, 0.5, 0], ["O", "8l", 0, 0.2895, 0.1006]], "relaxed_in": "r²SCAN", "starting_structure": "a calculated one from the Alexandria database"}, "values": {"refractive_index_at_long_wavelengths": 1.94, "electronic_permittivity": 3.77, "refractive_index_at_589_nm": 2.02, "refractive_index_at_589_nm_by_polarisation": {"along a": 2.05, "along b": 1.99, "along c": 2.03}, "birefringence_at_long_wavelengths": 0.036, "birefringence_at_589_nm": 0.065, "abbe_number": 13, "onset_of_direct_absorption_at_1_per_μm_eV": 3.33, "onset_above_band_gap_eV": 0.22, "onset_of_direct_absorption_at_10_per_μm_eV": 3.43, "direct_absorption_at_589_nm_per_μm": 0, "efficiency_of_an_ideal_solar_cell_0.5_μm_thick_by_direct_absorption_percent": 2.1}, "ground_state": {"method": "r²SCAN", "program": "dft", "energy_above_hull_meV_per_atom": 0, "magnetic_order": "antiferromagnetic"}, "notes_on_the_results": {"notes": ["Every transition is moved up by 1.26 eV, which makes the least direct gap 3.12 eV, as in HSE06. That is also its band gap, to within 0.02 eV.", "The transition across r²SCAN's least direct gap is forbidden or nearly so: its Kane energy 2|p|²/m is under 0.01 eV. No transition at that point up to 3.0 eV higher has a mean Kane energy of 1 eV.", "Some polarisation reaches 1 per μm at 3.28 eV, and at 3.56 eV all of them do, a spread of 0.28 eV. By axis, it is first reached at 3.28 eV along a, 3.55 eV along b and 3.56 eV along c.", "Up to 10 eV, the mean ε₂, smoothed by 0.1 eV, has 6 peaks, of which the lowest in energy and the most prominent are 2.9 at 3.6 eV, 4.8 at 7.1 eV, 4.4 at 8.2 eV and 3.4 at 8.9 eV.", "Sunlight (AM1.5G) offers 1.3 mA/cm² above the band gap of 3.11 eV, of which a film 500 nm thick on a mirror, with no reflection at its front, absorbs 0.8. With only the radiative loss of a perfect absorber with that gap, a film's efficiency would be 2.1%.", "The remaining notes are on the crystal's structure and ground state.", "The ground state's moments on plutonium are the spins alone, without the orbital moments that spin–orbit coupling brings. The real moments on plutonium, and their order, may be quite different, or they may vanish."]}, "run_times": {"this_property": ["HSE06 single point with band energies, 2 runs (18 atoms, 3×3×3 k-mesh, bands at 6 k-points, spin-polarised): 5.6 to 7.6 min each on 16 vCPUs (AMD EPYC).", "PBEsol+U single point, 2 runs (18 atoms, 8 k-points, spin-polarised): 9 to 13 s each on 4 vCPUs (AMD EPYC).", "PBEsol+U search for the lowest filling of the orbitals (18 atoms, 8 k-points, spin-polarised, light settings): 8 s on 4 vCPUs (AMD EPYC).", "r²SCAN single point with independent-particle optics, 2 runs (18 atoms, 120 k-points, spin-polarised): 34 s (1 k-point for the optics, 54 empty bands) and 15 min (97 empty bands, k·p interpolation between the k-points) on 16 vCPUs (AMD EPYC).", "Together these used 7.8 vCPU-hours."]}}